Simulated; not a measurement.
{"material": "amorphous SiO₂/largely crystalline HfO₂ with an oxide layer of 75% In and 25% La", "family": "dipole layers between amorphous silica and largely crystalline hafnia", "design": {"dopant": "La", "codopant": "In", "share": 75}, "added_cations_1e14_per_cm2": {"In": 5.44, "La": 1.81}, "method": "Learned potentials made this structure. NEP89 quenched the two films, and PET-MAD relaxed them, and then, with every mass set to 25 u, melted the middle of the stack at 5000 K, held it at 3200 K for 4.5 ps, cooled it to 1400 K in 9 ps and then to 100 K, and relaxed it. r²SCAN at 500 eV (PAW, Γ point, dipole correction) then relaxed it for up to 12 steps, towards 0.12 eV/Å. Atoms tagged 0 stayed where the potentials put them, and those tagged 2 moved as one body. The undoped stacks' and crystalline oxides' values were calculated beforehand in the DFT code, with the same PAW files. A threshold shift is the vacuum step of a blank, which is the same stack with a layer of HfO₂, less this stack's.", "check_against_measurements": "This method missed its check: for six elements, differences between mean shifts were 0.32 V off, where 0.25 was allowed and predicting no change gives 0.44. That supports a large change's direction, and not its size. The other quantities are unchecked. No measured shift was compared for In.", "limits": "There is no silicon channel, gate metal or fixed charge, and the layer was put at the interface by hand. The potentials have no explicit long-range electrostatics. PET-MAD's energies favour large dipoles more than r²SCAN's do, so it probably exaggerates differences between layers. The slab's free faces can set its gap. The melt's height is fixed by an assumed volume for each oxide, which the added thickness mostly repeats.", "note": "This is one small glass. Its step scatters from glass to glass by 0.6 to 1.2 V, depending on the layer, so only the mean of many is a prediction. A state's shares are as the DFT code divides it among the atoms, and another division would give other shares.", "zero_of_the_shifts": "The blank only adds HfO₂ to HfO₂, which should shift nothing, yet its vacuum step lies 0.26 ± 0.05 V from that of the stack with no layer, for an unknown cause. So the zero of these shifts is unsure by about that much, and those from the blank were mostly more negative than the measured ones. This layer's mean shift is negative from the blank and positive from the stack with no layer, so the calculation doesn't show which way it moves a threshold.", "threshold_shift_of_all_cells_V": {"mean": -0.252, "standard_error": 0.069, "cells": 127, "mean_from_the_stack_with_no_layer": 0.016}, "r2SCAN": {"vacuum_step_hafnia_less_silica_eV": -2.08, "slab_gap_eV": 2.231, "highest_filled_state_shares": {"O": 0.95, "Si": 0.03, "Hf": 0.01, "In": 0.01, "La": 0.0}, "lowest_empty_state_shares": {"O": 0.47, "Si": 0.02, "Hf": 0.01, "In": 0.49, "La": 0.01}, "threshold_shift_V": 0.619, "largest_force_left_eV_per_angstrom": 0.078, "dopants": {"In": {"effective_coordination_number": 4.41, "oxygen_bond_angstrom": 2.107, "share_of_its_oxygens_on_Si": 0.3, "share_of_its_oxygens_on_Hf": 0.7}, "La": {"effective_coordination_number": 6.16, "oxygen_bond_angstrom": 2.524, "share_of_its_oxygens_on_Si": 0.27, "share_of_its_oxygens_on_Hf": 0.8}}, "Si_O_Si_bridges": 42, "oxygens_on_one_Si": 12, "O_O_bonds": 0}, "structure_from_the_learned_potentials": {"cell_angstrom": [10.5, 10.5, 29.0], "elements": "O Si O O O O O O O O O O O Si Si Si O O Si Si O O O O Si Si O Si Si O Si O Si O O O O Si O Si Si O O O Si O O O O O Si O O O O O O O Si O Si O Si O O Si Si Si Si O O O Hf O O Hf Hf O O O O O O O O O O O O Hf O O O Hf O Hf O O O O O O Hf O Hf O O Hf Hf Hf O O Hf O O O Hf Hf O O O O Hf O Hf Hf O Hf O Hf O Hf O O Hf Hf O O O Hf O O O Hf O In O In In La O O O O La O O In In O O O In O", "tags": "01100111000100001100110111110001100100111000001010010110000111100011001111121122222111212221111211212221112211212222112211212122112221122211121211111111111111111111", "positions_angstrom": [[9.02, 7.674, 5.991], [9.454, 8.68, 11.876], [2.816, 7.428, 10.654], [6.569, 7.898, 8.601], [5.704, 0.952, 7.643], [0.441, 8.214, 11.449], [6.639, 6.576, 12.511], [2.544, 1.915, 9.398], [7.184, 9.766, 6.053], [5.627, 4.313, 5.425], [6.888, 3.154, 7.31], [1.332, 3.395, 11.285], [9.786, 10.264, 5.951], [10.114, 6.482, 6.329], [3.222, 9.884, 6.271], [6.782, 3.162, 5.682], [8.954, 7.862, 13.266], [3.562, 6.11, 19.215], [4.653, 4.762, 6.691], [9.652, 3.538, 5.966], [5.518, 6.059, 10.218], [0.834, 5.867, 10.425], [3.261, 10.345, 7.823], [5.836, 2.731, 9.657], [5.562, 5.648, 11.796], [2.26, 6.226, 9.721], [1.96, 9.912, 10.128], [1.445, 7.851, 15.49], [9.175, 4.836, 8.588], [6.327, 1.685, 5.191], [5.993, 0.391, 6.119], [6.869, 10.166, 9.966], [1.953, 8.691, 11.214], [0.166, 2.249, 5.824], [3.303, 5.57, 6.266], [10.107, 4.651, 12.644], [5.41, 5.811, 7.657], [2.508, 6.942, 6.683], [4.708, 9.946, 11.572], [5.54, 2.794, 11.236], [7.685, 8.911, 9.309], [2.224, 7.022, 8.276], [3.272, 8.268, 6.191], [9.987, 6.098, 7.921], [8.67, 9.215, 6.482], [1.891, 0.118, 5.65], [8.543, 8.313, 10.561], [4.352, 3.371, 7.527], [6.253, 1.502, 11.869], [10.084, 5.055, 5.519], [0.534, 0.724, 6.354], [9.565, 4.165, 10.015], [1.067, 7.062, 5.972], [7.228, 6.177, 20.176], [6.148, 4.118, 11.885], [8.748, 9.251, 8.103], [8.274, 3.358, 5.11], [9.363, 3.619, 7.549], [5.638, 2.512, 8.116], [3.915, 2.856, 11.377], [6.264, 10.419, 11.463], [4.113, 5.756, 12.471], [0.157, 4.584, 11.111], [4.597, 10.316, 5.551], [0.81, 0.624, 7.983], [6.348, 6.304, 8.857], [2.71, 3.21, 10.359], [4.01, 9.71, 13.046], [2.168, 0.381, 8.873], [7.698, 5.417, 8.852], [7.059, 9.605, 12.576], [2.914, 4.696, 9.647], [3.856, 7.475, 17.686], [2.746, 3.514, 14.141], [5.453, 3.731, 17.997], [2.001, 0.852, 23.457], [2.056, 9.986, 19.678], [7.028, 6.559, 15.33], [3.75, 7.251, 23.889], [3.75, 10.058, 23.83], [7.248, 10.06, 23.837], [7.252, 2.001, 23.888], [3.75, 4.808, 23.835], [2.883, 8.224, 16.12], [7.231, 3.672, 20.099], [6.648, 0.872, 18.84], [8.99, 4.855, 21.881], [0.22, 9.069, 20.177], [8.999, 7.576, 22.074], [8.999, 0.854, 23.46], [5.499, 10.103, 21.876], [5.096, 3.906, 14.955], [4.871, 8.647, 13.93], [7.312, 7.543, 18.758], [2.002, 8.397, 18.45], [2.0, 6.102, 23.462], [9.312, 3.212, 18.424], [0.369, 7.142, 16.589], [8.989, 10.103, 21.876], [0.384, 6.166, 19.678], [7.248, 4.81, 23.843], [5.499, 4.854, 21.881], [5.501, 0.853, 23.461], [10.438, 3.39, 15.528], [5.548, 4.979, 19.726], [3.828, 3.715, 20.232], [3.75, 1.999, 23.887], [0.251, 3.439, 22.362], [4.078, 2.128, 15.039], [1.985, 4.911, 19.809], [1.998, 4.85, 21.879], [1.947, 3.785, 18.2], [3.752, 8.688, 22.359], [2.001, 2.324, 22.07], [5.5, 7.576, 22.076], [1.998, 10.099, 21.874], [5.923, 5.134, 16.236], [9.078, 4.781, 19.735], [0.248, 10.058, 23.827], [0.251, 7.251, 23.887], [8.862, 6.255, 18.176], [7.082, 8.951, 20.231], [0.251, 8.688, 22.358], [5.609, 8.942, 17.949], [7.25, 3.444, 22.365], [0.014, 7.719, 18.487], [7.252, 7.252, 23.89], [3.751, 3.439, 22.361], [0.27, 3.738, 20.362], [5.382, 10.104, 19.785], [0.252, 1.999, 23.887], [8.999, 6.105, 23.465], [5.502, 2.326, 22.076], [0.724, 9.25, 15.127], [6.775, 8.026, 13.787], [5.501, 6.104, 23.466], [9.0, 2.327, 22.074], [0.249, 4.809, 23.833], [0.826, 0.828, 18.708], [6.832, 10.416, 16.793], [3.724, 0.754, 19.309], [2.0, 7.573, 22.072], [5.821, 6.339, 18.052], [7.25, 8.693, 22.362], [5.648, 1.296, 16.15], [3.363, 5.556, 14.317], [7.624, 9.347, 15.319], [0.842, 3.42, 13.69], [0.594, 2.457, 17.306], [9.261, 5.596, 15.477], [2.796, 1.922, 16.528], [2.544, 9.151, 12.644], [3.849, 0.628, 13.812], [7.698, 4.196, 16.363], [9.105, 0.379, 19.516], [8.483, 0.961, 17.057], [3.81, 8.878, 20.235], [7.384, 2.69, 17.767], [9.436, 9.694, 14.391], [8.809, 8.873, 18.191], [1.549, 6.588, 14.447], [4.03, 6.002, 16.288], [3.683, 2.561, 18.319], [9.644, 10.22, 12.43]]}, "structure_after_r2SCAN": {"cell_angstrom": [10.5, 10.5, 29.0], "elements": "O Si O O O O O O O O O O O Si Si Si O O Si Si O O O O Si Si O Si Si O Si O Si O O O O Si O Si Si O O O Si O O O O O Si O O O O O O O Si O Si O Si O O Si Si Si Si O O O Hf O O Hf Hf O O O O O O O O O O O O Hf O O O Hf O Hf O O O O O O Hf O Hf O O Hf Hf Hf O O Hf O O O Hf Hf O O O O Hf O Hf Hf O Hf O Hf O Hf O O Hf Hf O O O Hf O O O Hf O In O In In La O O O O La O O In In O O O In O", "tags": "01100111000100001100110111110001100100111000001010010110000111100011001111121122222111212221111211212221112211212222112211212122112221122211121211111111111111111111", "positions_angstrom": [[9.02, 7.674, 5.991], [9.558, 8.701, 11.795], [2.908, 7.429, 10.631], [6.569, 7.898, 8.601], [5.704, 0.952, 7.643], [0.536, 8.181, 11.42], [6.728, 6.628, 12.484], [2.568, 1.91, 9.399], [7.184, 9.766, 6.053], [5.627, 4.313, 5.425], [6.888, 3.154, 7.31], [1.364, 3.398, 11.273], [9.786, 10.264, 5.951], [10.114, 6.482, 6.329], [3.222, 9.884, 6.271], [6.782, 3.162, 5.682], [9.083, 7.927, 13.224], [3.812, 6.394, 19.091], [4.653, 4.762, 6.691], [9.652, 3.538, 5.966], [5.535, 6.075, 10.22], [0.899, 5.873, 10.414], [3.261, 10.345, 7.823], [5.864, 2.766, 9.646], [5.63, 5.695, 11.795], [2.319, 6.233, 9.711], [1.995, 9.914, 10.127], [1.622, 8.028, 15.331], [9.175, 4.836, 8.588], [6.327, 1.685, 5.191], [5.993, 0.391, 6.119], [6.937, 10.196, 9.932], [2.04, 8.685, 11.194], [0.166, 2.249, 5.824], [3.303, 5.57, 6.266], [10.204, 4.711, 12.648], [5.41, 5.811, 7.657], [2.508, 6.942, 6.683], [4.813, 9.998, 11.541], [5.587, 2.844, 11.22], [7.702, 8.903, 9.297], [2.224, 7.022, 8.276], [3.272, 8.268, 6.191], [9.987, 6.098, 7.921], [8.67, 9.215, 6.482], [1.891, 0.118, 5.65], [8.597, 8.302, 10.529], [4.352, 3.371, 7.527], [6.331, 1.566, 11.845], [10.084, 5.055, 5.519], [0.534, 0.724, 6.354], [9.589, 4.197, 10.024], [1.067, 7.062, 5.972], [7.438, 6.47, 20.043], [6.202, 4.158, 11.883], [8.748, 9.251, 8.103], [8.274, 3.358, 5.11], [9.363, 3.619, 7.549], [5.638, 2.512, 8.116], [3.96, 2.874, 11.365], [6.359, 10.488, 11.424], [4.188, 5.821, 12.46], [0.196, 4.616, 11.098], [4.597, 10.316, 5.551], [0.81, 0.624, 7.983], [6.348, 6.304, 8.857], [2.754, 3.212, 10.34], [4.107, 9.762, 13.006], [2.168, 0.381, 8.873], [7.698, 5.417, 8.852], [7.2, 9.706, 12.524], [2.96, 4.696, 9.636], [4.078, 7.724, 17.523], [2.876, 3.564, 14.038], [5.71, 3.979, 17.881], [2.246, 1.152, 23.305], [2.296, 10.241, 19.523], [7.238, 6.761, 15.259], [3.996, 7.55, 23.737], [3.995, 10.358, 23.677], [7.494, 10.359, 23.685], [7.497, 2.301, 23.736], [3.996, 5.108, 23.682], [3.062, 8.407, 15.954], [7.475, 3.959, 19.966], [6.904, 1.135, 18.694], [9.236, 5.155, 21.729], [0.466, 9.335, 20.027], [9.245, 7.876, 21.921], [9.245, 1.154, 23.307], [5.744, 10.403, 21.724], [5.196, 4.072, 14.911], [4.994, 8.706, 13.873], [7.54, 7.797, 18.603], [2.238, 8.657, 18.29], [2.246, 6.402, 23.31], [9.543, 3.459, 18.308], [0.564, 7.346, 16.452], [9.235, 10.403, 21.723], [0.637, 6.445, 19.526], [7.494, 5.11, 23.691], [5.745, 5.154, 21.728], [5.747, 1.153, 23.309], [10.627, 3.554, 15.418], [5.779, 5.261, 19.579], [4.062, 3.991, 20.087], [3.996, 2.298, 23.735], [0.497, 3.739, 22.209], [4.234, 2.239, 14.934], [2.225, 5.197, 19.655], [2.244, 5.15, 21.727], [2.19, 4.084, 18.031], [3.998, 8.988, 22.206], [2.247, 2.624, 21.918], [5.746, 7.875, 21.924], [2.243, 10.399, 21.722], [6.121, 5.321, 16.121], [9.323, 5.049, 19.585], [0.494, 10.358, 23.675], [0.497, 7.55, 23.735], [9.092, 6.519, 18.077], [7.332, 9.233, 20.077], [0.496, 8.987, 22.205], [5.83, 9.198, 17.809], [7.496, 3.744, 22.212], [0.24, 7.976, 18.324], [7.497, 7.552, 23.738], [3.997, 3.739, 22.209], [0.527, 4.019, 20.209], [5.62, 10.369, 19.626], [0.498, 2.299, 23.734], [9.245, 6.405, 23.312], [5.748, 2.626, 21.923], [0.891, 9.424, 14.962], [6.886, 8.123, 13.714], [5.747, 6.404, 23.313], [9.246, 2.627, 21.921], [0.495, 5.109, 23.68], [1.054, 1.087, 18.584], [7.068, 10.65, 16.649], [3.962, 1.027, 19.184], [2.246, 7.873, 21.92], [6.055, 6.59, 17.896], [7.496, 8.993, 22.209], [5.856, 1.496, 16.001], [3.464, 5.611, 14.306], [7.775, 9.512, 15.201], [0.975, 3.372, 13.575], [0.828, 2.715, 17.206], [9.491, 5.787, 15.158], [3.004, 2.086, 16.46], [2.652, 9.17, 12.61], [3.956, 0.678, 13.78], [7.907, 4.406, 16.175], [9.337, 0.613, 19.37], [8.717, 1.207, 16.853], [4.049, 9.156, 20.093], [7.647, 2.932, 17.599], [9.577, 9.835, 14.26], [9.043, 9.138, 18.028], [1.686, 6.723, 14.336], [4.208, 6.185, 16.213], [3.92, 2.835, 18.188], [9.775, 10.258, 12.273]]}, "run_times": ["melt and quench of 2 cells with the learned potential PET-MAD, 64 runs (164 atoms): 2,007 to 5,425 s each on 4 vCPUs (AMD EPYC, Intel Xeon).", "r²SCAN relaxation, 127 runs (164 atoms): 134 to 1,088 s each on 16 vCPUs (AMD EPYC, Intel Xeon).", "HSE06 single point, 4 runs (164 atoms): 428 to 749 s each on 16 vCPUs (AMD EPYC)."]}